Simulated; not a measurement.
{"formula": "Ba5(BO3)3(CN)", "space_group": "C222_1", "property": "Pockels effect", "method": {"name": "r²SCAN perturbation theory for χ⁽²⁾, the Raman tensors, the Born charges and the vibrations at Γ, in a clamped cell at 0 K and at low optical frequency", "program": "The DFT code, with our own scripts for combining those by Veithen, Gonze and Ghosez's formula", "known_error": "In our tests on ten bulk crystals with gaps over 1.5 eV in r²SCAN, a main entry was typically 16% from the measured one and 0.6 to 1.3 times it, but three or four times off against films of AlN and GaN, and other entries were rougher."}, "notes": ["r is in Voigt's notation, with x, y and z along a, b and c. Symmetry gives the entries that aren't listed, and all change sign in the inverted crystal.", "Each largest value is over all polarisations of the light and directions of the field. The field's sense, which isn't given, is the one that makes r positive, and its parts' signs follow that.", "A field E changes the refractive index n by −n³rE/2.", "The CN groups are held in one orientation here. In a real crystal such groups often turn or are disordered, which can average their share of the effect away.", "The remaining notes are on the crystal's structure and ground state.", "The gap in r²SCAN is typically 20 to 30% too narrow, by our tests."], "structure": {"cell": {"a": 10.475, "b": 14.746, "c": 8.013}, "sites": [["Ba", "4a", 0.2412, 0, 0], ["Ba", "4b", 0, 0.3609, 0.25], ["Ba", "4b", 0, 0.6449, 0.25], ["Ba", "8c", 0.1361, 0.1282, 0.434], ["B", "4a", 0.6268, 0, 0], ["B", "8c", 0.1948, 0.2102, 0.0306], ["C", "4b", 0, 0.8835, 0.25], ["O", "4a", 0.494, 0, 0], ["O", "8c", 0.1209, 0.1484, 0.117], ["O", "8c", 0.1448, 0.2941, 0.9912], ["O", "8c", 0.1799, 0.3119, 0.488], ["O", "8c", 0.1909, 0.4984, 0.1511], ["N", "4b", 0, 0.9629, 0.25]], "relaxed_in": "r²SCAN", "starting_structure": "a calculated one from the Materials Project"}, "values": {"largest_r_pm_per_V": 0.49, "largest_n3r_pm_per_V": 2.7, "largest_n3r_over_the_permittivity_along_the_field_pm_per_V": 0.21, "of_the_largest_r": {"light_polarised": "at θ = 90° from z and φ = 45° from x", "field": "along c", "electrons_part_pm_per_V": -0.21, "ions_part_pm_per_V": 0.71, "clamped_permittivity_along_the_field": 12.6, "vibrations_that_give_most": [{"frequency_cm-1": 151, "part_pm_per_V": 0.81, "kinetic_energy": "62% on O and 21% on Ba"}, {"frequency_cm-1": 166, "part_pm_per_V": -0.37, "kinetic_energy": "29% on O, 28% on Ba and 28% on N"}, {"frequency_cm-1": 115, "part_pm_per_V": 0.33, "kinetic_energy": "44% on C, 35% on N and 15% on Ba"}]}, "r_pm_per_V": {"r63": 0.49, "r52": 0.18, "r41": 0.01}, "electrons_parts_pm_per_V": {"r63": -0.21, "r52": -0.22, "r41": -0.22}, "ions_parts_pm_per_V": {"r63": 0.71, "r52": 0.4, "r41": 0.23}, "refractive_indices_for_light_polarised": {"along a": 1.759, "along b": 1.767, "along c": 1.74}}, "ground_state": {"method": "r²SCAN", "program": "dft", "energy_above_hull_meV_per_atom": 20, "magnetic_order": "none"}, "notes_on_the_results": {"notes": ["The electrons' response keeps r²SCAN's own gap, which is about 3.9 eV on its k-mesh, though a mesh can miss the band edges. The cell is clamped, as above its acoustic resonances, so the part that a piezoelectric strain adds is left out.", "An assumed error of 0.06 eV/Å² in the force constants could change the largest r by about 0.14 pm/V.", "The product n³r is largest for about the same light and field as r.", "The ratio of n³r to the clamped permittivity along the field is largest for about the same light and field as r."]}, "run_times": {"this_property": ["r²SCAN DFPT Raman tensors and χ⁽²⁾ with their ground state (38 atoms, 2×2×2 k-mesh, 3×3×3 k-mesh for the density and further k-points of its own for the field's response): 3.3 min on 16 vCPUs (AMD EPYC).", "r²SCAN DFPT Γ-point phonons, permittivity and Born charges with their ground state (38 atoms, 3×3×3 k-mesh, further k-points of its own for the field's response): 4.8 min on 16 vCPUs (AMD EPYC).", "Together these used 2.2 vCPU-hours."]}}